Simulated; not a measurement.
{"formula": "Rb2TcI5Br", "space_group": "I4mm", "property": "magnetic ground state among collinear orders", "method": {"name": "r²SCAN+rVV10", "program": "dft", "known_error": "On insulators without a U in our tests, it told rightly whether a magnet has a net moment or is an antiferromagnet in 124 of 135, missed measured ordered moments by 0.4 μB on average, and gave an order to 9 of 22 that really have none. Its competing phases and elements may have used any of our builds. Put on one zero, their energies agreed within 0.13 meV per atom in nine of ten, but about one magnetic run in fifty ended in another state."}, "notes": ["The moments are spins alone, and a site's is that within a sphere whose radius is about 0.4 of its atom's shortest bond. That holds only a third to three quarters of a 4d or 5d ion's spin.", "The values with spin–orbit coupling rest on a further run, with no atom moved and the spins started along c. All the others leave it out.", "Without a U, the gap in r²SCAN+rVV10 of a compound with moments on an open d shell can be several times too narrow.", "With spin–orbit coupling a gap in r²SCAN+rVV10 is usually too narrow, so it needn't be nearer the real one than the gap without."], "caution": "Some of these results are doubtful; see the notes after them.", "values": {"magnetic_order": "antiferromagnetic", "kind_of_order_is_decided_in_this_method": true, "net_moment_μB_per_formula_unit": 0.0, "site_moments_μB": {"Tc": [2.22, -2.22], "Br": [0.04, -0.04]}, "with_spin_orbit": {"sizes_of_spin_moments_μB": {"Tc": 2.21}}, "without_it_on_the_same_k_points": {"sizes_of_spin_moments_μB": {"Tc": 2.22}}, "list_of_orders": [{"order": "the ground state's order (spins opposed in half of the Tc–Tc pairs at 7.85 Å)", "energy_meV_per_magnetic_atom": -15.4}, {"order": "spins opposed in all of the Tc–Tc pairs at 7.85 Å", "energy_meV_per_magnetic_atom": -14.0}, {"order": "parallel spins", "energy_meV_per_magnetic_atom": 0}, {"order": "no moments", "energy_meV_per_magnetic_atom": 1412}]}, "structure": {"cell": {"a": 7.937, "c": 10.959}, "sites": [["Rb", "4b", 0, 0.5, 0], ["Tc", "2a", 0, 0, 0.2473], ["I", "2a", 0, 0, 0.495], ["I", "8c", 0.2441, 0.2441, 0.2496], ["Br", "2a", 0, 0, 0.0162]], "relaxed_in": "r²SCAN+rVV10", "starting_structure": "a calculated one from the Alexandria database"}, "ground_state": {"method": "r²SCAN+rVV10", "program": "dft", "energy_above_hull_meV_per_atom": 6}, "notes_on_the_results": {"notes": ["By their coarse meshes of k-points, the list's energies can be several meV off.", "Spins are opposed in half of the Tc–Tc pairs at 7.84 Å and in all at 7.94 Å. The spins form alternating (110) layers, 5.6 Å apart. With its spins parallel, the net moment is 3.00 μB per formula unit, which counts the spin outside the spheres too.", "This is the lowest state found from four collinear starts. The list's distances and energies, per Tc, are from rougher runs with fewer k-points, on the structure relaxed from parallel spins. With the two compared states relaxed and with the full k-points, this state lies 15.0 meV per Tc below parallel spins. In the list, the state at +1412 is a metal."]}}